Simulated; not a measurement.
{"formula": "CaS3O10", "space_group": "P2_1/c", "property": "point defect", "of": {"defect": "Y on Ca's site"}, "method": {"name": "r²SCAN supercell at one k-point, searched from several starting structures in PBEsol, corrected for its size, and set against HSE06's band edges", "program": "VASP 6.6.1, with our DFT code for the band edges and the permittivity, and pydefect 0.10.1 for the correction"}, "notes": ["Charges from +1 to −1 were calculated, in a supercell of 112 atoms whose images lie 12.4 Å apart. There, at one mean-value k-point, away from Γ, VASP relaxed twelve defect structures with PBEsol, and then, with r²SCAN, the best at each charge that the defect held. A relaxation stops, often at its first step in the second functional, once it is predicted to gain under 4 meV more in the first or 8 meV in the second, and that gain is counted. One that runs out of steps may have up to 50 meV left. The size correction (after Kumagai and Oba) uses a static permittivity of 5.3 to 6.1 by axis.", "Only the nearest neighbours are listed, so longer bonds may be left out.", "The remaining notes are on the crystal's structure and ground state.", "The gap in r²SCAN is typically 20 to 30% too narrow, by our tests."], "caution": "Some of these results are doubtful; see the notes after them.", "structure": {"cell": {"a": 8.425, "b": 9.075, "c": 12.935, "beta": 128.83}, "sites": [["Ca", "4e", 0.2259, 0.2253, 0.0228], ["S", "4e", 0.0556, 0.0763, 0.2128], ["S", "4e", 0.2961, 0.612, 0.1388], ["S", "4e", 0.3533, 0.6645, 0.502], ["O", "4e", 0.0078, 0.5759, 0.6728], ["O", "4e", 0.0918, 0.6552, 0.0795], ["O", "4e", 0.1182, 0.1609, 0.1497], ["O", "4e", 0.1646, 0.1045, 0.3511], ["O", "4e", 0.1784, 0.6497, 0.3488], ["O", "4e", 0.3196, 0.5644, 0.5716], ["O", "4e", 0.328, 0.0423, 0.6338], ["O", "4e", 0.3299, 0.6721, 0.0273], ["O", "4e", 0.4526, 0.6863, 0.26], ["O", "4e", 0.4608, 0.1578, 0.9793]], "relaxed_in": "r²SCAN", "starting_structure": "a calculated one from the Materials Project"}, "values": {"stable_charges": null, "transition_levels": null, "formation_energy_with_fermi_level_at_valence_band_top_eV": null, "formation_energy_with_fermi_level_in_mid_gap_eV": null}, "ground_state": {"method": "r²SCAN", "program": "our DFT code", "energy_above_hull_meV_per_atom": 0, "magnetic_order": "none"}, "notes_on_the_results": {"notes": ["The band edges are HSE06's, by our DFT code, 7.3 eV apart. Aligned by the mean electrostatic potential, HSE06's valence-band top lies 0.86 eV below r²SCAN's, and its conduction-band bottom 0.53 eV above r²SCAN's, whose gap is 5.89 eV with the supercell's settings. Unless it is said below, a deep level stays put while those edges move, so its depth changes by that edge's shift.", "The defect's levels aren't settled, since at a charge of −1 a run didn't finish or didn't settle.", "The study goes on without counting those runs of the defect, so none of the numbers below is settled. As the Fermi level rises through the gap, the defect's charge goes from +1 to 0, then −1. (+1/0) lies 4.31 eV above the valence-band top and 2.97 eV below the conduction-band bottom. (0/−1) lies 4.40 eV above the valence-band top and 2.88 eV below the conduction-band bottom. A missing state could only deepen the donor level.", "At a charge of +1, it has 8 O at 2.32 to 2.60 Å, where Ca had 8 O at 2.38 to 2.70 Å. At a charge of 0, with one unpaired electron and 91% of the atoms' spin on one S and three O, it has 8 O at 2.30 to 2.45 Å, where Ca had 8 O at 2.38 to 2.70 Å. At a charge of −1, it has 8 O at 2.05 to 2.61 Å, where Ca had 8 O at 2.38 to 2.70 Å, and one O atom has moved 1.0 Å away from the defect's site.", "Formation energy, not settled: 1.51 eV with the Fermi level in mid-gap (−2.13 eV at the valence-band top and −0.70 eV at the conduction-band bottom), under the conditions of growth that favour the defect most, with chemical potentials, counted from the elements at 0 K, of −10.54 eV for Y and −8.14 eV for Ca, in equilibrium with elemental S, solid CaS₂O₇ (structure by analogy) and solid Y₂S₆O₂₁ (structure by analogy). Where the energy is below zero, the defect would form until it had moved the Fermi level.", "At a charge of 0 the defect can capture a hole from the valence-band top, which frees 4.31 eV. Its luminescence isn't settled, since its levels aren't, so these numbers are only for information. The atoms then move, by 5.9 amu^½ Å in mass-weighted distance, and give 2.30 eV to phonons, so the emission peaks at 2.01 eV. Of that relaxation, 0.25 eV is the correction for the cell's size, mostly for the ions' polarisation beyond it. The motion and its forces are only those within the cell. By the forces that set off that motion, the phonons' mean energy is 57 meV, and so the Huang–Rhys factor is 40. That makes the band 0.86 eV wide at half its height in the cold, and 0.96 eV at 300 K. The two states' parabolas cross 0.44 eV up, which is the classical barrier to capture without light. Any error in HSE06's gap passes into these energies.", "At a charge of −1 at least one starting structure didn't settle, or rearranged the whole cell, and is left out."], "on_the_method": {"known_error": "Twenty donors' levels were 0.15 eV from measured ones on average, but the seven deeper than 0.1 eV were 0.4 off and the worst 1.4; formation energies were 0.5 eV off for Schottky and Frenkel pairs, nearly all in halides, and a like calculation of neutral oxygen vacancies was 0.8 eV off."}}, "run_times": {"this_property": ["Our DFT code, r²SCAN single point (56 atoms, 12 k-points): 20 s on 4 vCPUs (Intel Xeon 6975P-C).", "Our DFT code, HSE06 single point with band energies (56 atoms, 8 k-points, bands at 1 k-point): 3.1 min on 32 vCPUs (AMD EPYC).", "Our DFT code, r²SCAN single point with band energies (56 atoms, 36 k-points, bands at 4 k-points): 16 s on 16 vCPUs (AMD EPYC).", "Our DFT code, r²SCAN DFPT Γ-point phonons, permittivity and Born charges with their ground state (56 atoms, 12 k-points, further k-points of its own for the field's response): 3.6 min on 16 vCPUs (AMD EPYC).", "pydefect, finite-size charge corrections, 9 runs: 2 s each on 4 vCPUs (AMD EPYC), summing to 18 s.", "Its runs, timed or not, include those on the perfect crystal, and any on an element, but not those behind its hull of competing phases."]}}